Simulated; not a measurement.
{"formula": "CuAuGa2O4", "space_group": "P-6m2", "property": "dielectric response", "method": {"name": "r²SCAN perturbation theory, at 0 K", "program": "dft", "known_error": "In our tests against measurements, in r²SCAN, electronic permittivities over 5, in transition metals' compounds, were typically 16% too high (12 crystals), and static ones under 20 in those compounds were 13% off (10, mostly measured at room temperature)."}, "notes": ["In our tests on crystals that have gaps under 1.5 eV and no Pb or Bi, the electronic permittivity was up to 40% off.", "Our six compounds of Cu had electronic permittivities 15 to 38% too high.", "The indices and the reflectance, at normal incidence, hold well below the gap and above the vibrations, and the polarisability is by Clausius and Mossotti's relation. A single permittivity is a mean over directions, and the single index and the reflectance follow from the mean electronic permittivity. The principal indices are listed lowest first, and the birefringence is their spread.", "Tensors have x along a and y in the plane of a and b, and a Born tensor is that of the atom at its site's listed position, with a row for each direction of the field. An element's sites are numbered in the structure's order.", "The listed frequencies are harmonic, at Γ and transverse, with each degenerate set given once. Stability away from Γ wasn't calculated.", "The static permittivity is for a cell that keeps its shape, so it leaves out any part from a piezoelectric strain.", "The values leave out spin–orbit coupling.", "The remaining notes are on the crystal's structure and ground state.", "r²SCAN binds monovalent Cu in oxides too weakly against divalent Cu and the metal, by about 0.1 eV for each Cu atom in our test against measurement. So it makes Cu₂O unstable against CuO and Cu, though the real one is stable.", "r²SCAN puts Cu's and Ag's filled d levels too high, so such a compound's gap is typically 0.8 to 1.5 eV too narrow, and can close."], "caution": "Some of these results are doubtful; see the notes after them.", "values": {"static_permittivity": 10.9, "electronic_permittivity": 6.48, "ionic_permittivity": 4.45, "refractive_index": 2.54, "principal_refractive_indices": [2.257, 2.677, 2.677], "birefringence": 0.42, "reflectance_below_the_gap": 0.19, "electronic_polarisability_Å3_per_formula_unit": 14.1, "static_permittivity_tensor": [[12.3, 0, 0], [0, 12.3, 0], [0, 0, 8.11]], "electronic_permittivity_tensor": [[7.17, 0, 0], [0, 7.17, 0], [0, 0, 5.09]], "born_charges_e": [{"site": "Cu", "mean": 1.04, "tensor": [[0.67, 0, 0], [0, 0.67, 0], [0, 0, 1.77]]}, {"site": "Au", "mean": 1.15, "tensor": [[0.74, 0, 0], [0, 0.74, 0], [0, 0, 1.97]]}, {"site": "Ga", "mean": 3.28, "tensor": [[3.44, 0, 0], [0, 3.44, 0], [0, 0, 2.98]]}, {"site": "O1", "mean": -2.18, "tensor": [[-2.07, 0, 0], [0, -2.07, 0], [0, 0, -2.41]]}, {"site": "O2", "mean": -2.2, "tensor": [[-2.08, 0, 0], [0, -2.08, 0], [0, 0, -2.43]]}], "infrared_active_frequencies_cm-1": [74, 124, 186, 324, 382, 394, 574, 743], "permittivity_that_each_adds": [0.0, 0.01, 0.0, 0.06, 2.65, 0.78, 0.92, 0.02], "other_optical_frequencies_cm-1": [50, 222, 360, 373, 671, 717], "highest_polar_longitudinal_frequency_cm-1": 757}, "structure": {"cell": {"a": 2.986, "c": 11.879}, "sites": [["Cu", "1a", 0, 0, 0], ["Au", "1d", "1/3", "2/3", 0.5], ["Ga", "2i", "2/3", "1/3", 0.2402], ["O", "2g", 0, 0, 0.1556], ["O", "2h", "1/3", "2/3", 0.3236]], "relaxed_in": "r²SCAN", "starting_structure": "a calculated one from the Open Quantum Materials Database"}, "ground_state": {"method": "r²SCAN", "program": "dft", "energy_above_hull_meV_per_atom": 77, "magnetic_order": "none"}, "notes_on_the_results": {"notes": ["The k-mesh may be coarse for the vibrations. It wasn't refined further, since a small error in their forces would change the static permittivity by under 4%.", "Of the 4.45 that the ions add to the mean permittivity, 2.65 comes from the vibration at 382 cm⁻¹ (kinetic energy 81% O and 17% Ga), 0.92 from that at 574 cm⁻¹ (84% O) and 0.78 from that at 394 cm⁻¹ (94% O). The polar vibrations' mean frequency, weighted by what each adds and taken over inverse squares, is 410 cm⁻¹. That leaves out those under 382 cm⁻¹, which together add only 0.08.", "The lowest optical vibration's kinetic energy is 71% Ga and 29% O, and the highest one's 91% O."]}, "run_times": {"this_property": ["r²SCAN DFPT Γ-point phonons, permittivity and Born charges with their ground state (8 atoms, 243 k-points, further k-points of its own for the field's response): 52 s on 16 vCPUs (Intel Xeon)."]}}